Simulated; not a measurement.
{"material": "TiCr₂ on GaAs(110)", "family": "metallic compounds on III–V and II–VI semiconductors", "design": {"semiconductor": "GaAs", "face": "(110)", "contact": "TiCr2"}, "name": "TiCr₂ on GaAs(110)", "semiconductor": "GaAs", "semiconductor_face": "(110)", "contact": "TiCr2", "contact_structure": "relaxed from COD 1525361", "contact_space_group": "P6_3/mmc", "spin": "none, so any magnetic order is left out", "terminating_element": null, "segregated_element": null, "method": "Periodic cells of alternating semiconductor and contact, each with two interfaces and its own orientation of the contact, which takes the strain. The learned potential PET-MAD chose each cell's endings and arrangement. Our DFT code then relaxed all but the semiconductor's middle in r²SCAN (PAW, 480 eV). A barrier joins r²SCAN's Fermi level to the bulk's HSE06 band edges through the electrostatic potential in that middle, with spin–orbit coupling in the valence edge. It and the interface energy are means of the cell's two interfaces. The interface energy is against the bulk semiconductor and the strained contact, whose strain energy is the learned potential's, at the chemical potentials given, which are in the middle of any range that is left free, and against the pure element for any added atoms. That with no reservoir has each cell at the potentials that favour it least, of those that the two crystals allow. A relaxation has settled once its forces are under 0.12 eV/Å and the next step promises under 0.03 eV, or once they are under 0.35 eV/Å and two steps have gained under 0.03 eV.", "check_against_measurements": {"summary": "This method failed its comparison with measurements on such contacts. Against 47 published barriers of cleanly laid contacts on III–V crystals, nearly all pure metals and two on an antimony-covered face, it was 0.30 eV off (root mean square), and 0.19 eV too low on average. The difference between two contacts on one crystal was 0.22 eV off, which is worse than the 0.17 eV of predicting none, though the difference between two semiconductors under one metal did beat that. These compounds, the ordered alloys and interface energies are unchecked. So these values are this method's, and aren't known to be a real contact's.", "properties": {}}, "notes": ["arsenic's chemical potential is against its layers as r²SCAN relaxed them, which lie much further apart than in grey arsenic", "every interface is clean and at 0 K; the search lets the outer 3 to 4 Å of each crystal mix, which for a reactive metal can take up most or all of the contact, as that may be only 11 Å thick", "the search is short and can miss the lowest arrangement, and the barriers have no image lowering or band bending", "the k-mesh is shifted to leave out the zone's centre, so states at a band's very edge aren't sampled; a negative barrier means that the Fermi level lies in the band, and its size is rough", "VASP supplied the band edges' small steps from the k-mesh to the true extrema, and the spin–orbit shift"], "caution": "Some of these results are doubtful; see the notes after them.", "electron_barrier_eV": 0.41, "hole_barrier_eV": 0.82, "hse06_band_gap_eV": 1.23, "interface_energy_J_per_m2": 0.55, "interface_energy_with_no_reservoir_J_per_m2": 0.72, "values_are": "means over the cells", "cells_without_a_result": 0, "barrier_standard_error_eV": 0.14, "barrier_standard_error_is": "from the 0.14 eV by which such a contact's cells usually scatter", "chemical_potentials_against_the_elements_eV": {"Ga": -0.45, "As": -0.45, "Ti": -0.12, "Cr": -0.06}, "cells": [{"contact_face": "(0001)", "contact_strains_percent": [-4.6, -6.6], "area_angstrom2": 90.9, "formula": "As52Cr85Ga50Ti51", "electron_barrier_eV": 0.41, "hole_barrier_eV": 0.82, "interface_energy_J_per_m2": 0.55, "rough_electron_barriers_at_the_semiconductors_upper_and_lower_faces_from_the_field_in_its_middle_eV": [0.48, 0.34], "depth_of_the_deepest_atom_whose_bonding_differs_from_the_bulks_angstrom": 4.0, "k_mesh": [4, 2, 1], "largest_force_eV_per_angstrom": 0.119, "relaxation_settled": true, "thickest_mixed_layer_angstrom": 2.4, "contact_atoms": 136, "contact_atoms_over_3.6_angstrom_from_the_semiconductors": 96, "structure_from_the_learned_potential": {"lattice_angstrom": [[-8.019, 0.0, 0.0], [-4.01, -11.341, 0.0], [-2.447, -4.714, 43.871]], "species": ["Cr", "Cr", "Cr", "Cr", "Cr", "Cr", "Cr", "Cr", "Cr", "Cr", "Cr", "Cr", "Cr", "Cr", "Cr", "Ti", "Ti", "Ti", "Ti", "Ti", "Cr", "Cr", "Ga", "Cr", "Cr", "Cr", "Ti", "Ti", "Ti", "Ti", "Ga", "As", "Ti", "As", "Ga", "As", "Ga", "As", "Ti", "As", "As", "As", "Ga", "Ga", "As", "Ga", "Ga", "Ga", "Ga", "Ga", "Ga", "As", "As", "As", "As", "Ga", "As", "Ga", "As", "Ga", "As", "Ga", "As", "Ga", "As", "Ga", "As", "Ga", "As", "Ga", "As", "Ga", "As", "Ga", "As", "Ga", "As", "Ga", "As", "Ga", "As", "Ga", "As", "Ga", "As", "Ga", "As", "Ga", "As", "Ga", "As", "Ga", "As", "Ga", "As", "Ga", "As", "Ga", "As", "Ga", "As", "Ga", "As", "Ga", "As", "Ga", "As", "Ga", "As", "Ga", "As", "As", "As", "As", "Ga", "Ga", "Ga", "Ga", "As", "Ga", "Ga", "Ga", "Ga", "As", "As", "Ga", "Ti", "Ga", "Ti", "As", "As", "As", "As", "Ti", "Ti", "Ti", "Cr", "Cr", "Cr", "Cr", "Cr", "As", "As", "Ti", "Ti", "Ti", "Ti", "Ti", "Cr", "Cr", "Cr", "Cr", "Cr", "Cr", "Cr", "Cr", "Cr", "Cr", "Cr", "Cr", "Cr", "Cr", "Cr", "Ti", "Ti", "Ti", "Ti", "Ti", "Cr", "Cr", "Cr", "Cr", "Cr", "Ti", "Ti", "Ti", "Ti", "Ti", "Cr", "Cr", "Cr", "Cr", "Cr", "Cr", "Cr", "Cr", "Cr", "Cr", "Cr", "Cr", "Cr", "Cr", "Cr", "Ti", "Ti", "Ti", "Ti", "Ti", "Cr", "Cr", "Cr", "Cr", "Cr", "Ti", "Ti", "Ti", "Ti", "Ti", "Cr", "Cr", "Cr", "Cr", "Cr", "Cr", "Cr", "Cr", "Cr", "Cr", "Cr", "Cr", "Cr", "Cr", "Cr", "Ti", "Ti", "Ti", "Ti", "Ti", "Cr", "Cr", "Cr", "Cr", "Cr", "Ti", "Ti", "Ti", "Ti", "Ti"], "cartesian_positions_angstrom": [[-7.282, -3.802, -16.469], [-5.273, -2.683, -16.454], [-5.284, -4.94, -16.426], [-9.304, -4.993, -16.366], [-1.263, -2.637, -16.36], [-3.198, -1.502, -16.326], [-3.219, -6.115, -16.305], [-5.222, -0.386, -16.3], [-5.232, -7.215, -16.286], [-1.21, -0.388, -16.272], [-9.251, -7.231, -16.259], [-7.199, -8.318, -16.253], [-11.205, -10.634, -16.239], [-5.206, -9.439, -16.233], [-9.22, -9.512, -16.217], [-3.341, -3.82, -14.982], [-7.285, -5.983, -14.838], [-7.218, -1.625, -14.828], [-3.168, -8.403, -14.708], [-7.166, -10.557, -14.72], [-8.784, -3.81, -14.301], [-4.531, -1.673, -14.254], [-5.989, -3.813, -14.204], [-4.568, -5.918, -14.145], [-4.45, -10.65, -14.057], [-8.527, -8.379, -14.049], [-5.826, -8.081, -13.811], [-1.831, -1.524, -13.784], [-9.929, -6.077, -13.784], [-9.844, -10.819, -13.758], [-2.764, -3.763, -12.511], [-7.75, -6.814, -12.343], [-7.942, -3.932, -12.292], [-3.807, -0.535, -12.269], [-6.119, -10.075, -12.257], [-7.706, -1.004, -12.22], [-10.081, -8.615, -12.129], [-3.975, -7.075, -12.149], [-5.484, -2.375, -12.096], [-1.97, -4.26, -10.167], [-6.005, -4.144, -10.173], [-10.038, -9.816, -9.968], [-4.038, -5.683, -10.088], [-7.937, -5.744, -10.045], [-5.994, -10.012, -9.853], [-7.958, 0.007, -9.946], [-4.061, 0.078, -9.816], [-1.999, -2.858, -8.065], [-6.052, -2.911, -8.034], [-10.042, -8.453, -7.971], [-5.977, -8.448, -7.97], [-8.005, -7.087, -8.025], [-4.002, -7.034, -8.034], [-8.005, -1.463, -8.016], [-4.051, -1.504, -7.995], [-8.019, -5.671, -6.015], [-10.024, -9.924, -6.015], [-4.01, -5.671, -6.015], [-6.015, -9.924, -6.015], [-4.01, 0.0, -6.015], [-6.015, -4.253, -6.015], [0.0, 0.0, -6.015], [-2.005, -4.253, -6.015], [-6.015, -2.835, -4.01], [-8.019, -7.088, -4.01], [-2.005, -2.835, -4.01], [-4.01, -7.088, -4.01], [-6.015, -8.506, -4.01], [-4.01, -1.418, -4.01], [-10.024, -8.506, -4.01], [-8.019, -1.418, -4.01], [-4.01, 0.0, -2.005], [-6.015, -4.253, -2.005], [0.0, 0.0, -2.005], [-2.005, -4.253, -2.005], [-4.01, -5.671, -2.005], [-6.015, -9.924, -2.005], [-8.019, -5.671, -2.005], [-10.024, -9.924, -2.005], [-6.015, -8.506, 0.0], [-4.01, -1.418, 0.0], [-10.024, -8.506, 0.0], [-8.019, -1.418, 0.0], [-2.005, -2.835, 0.0], [-4.01, -7.088, 0.0], [-6.015, -2.835, 0.0], [-8.019, -7.088, 0.0], [-4.01, -5.671, 2.005], [-6.015, -9.924, 2.005], [-8.019, -5.671, 2.005], [-10.024, -9.924, 2.005], [0.0, 0.0, 2.005], [-2.005, -4.253, 2.005], [-4.01, 0.0, 2.005], [-6.015, -4.253, 2.005], [-2.005, -2.835, 4.01], [-4.01, -7.088, 4.01], [-6.015, -2.835, 4.01], [-8.019, -7.088, 4.01], [-10.024, -8.506, 4.01], [-8.019, -1.418, 4.01], [-6.015, -8.506, 4.01], [-4.01, -1.418, 4.01], [0.0, 0.0, 6.015], [-2.005, -4.253, 6.015], [-4.01, 0.0, 6.015], [-6.015, -4.253, 6.015], [-8.019, -5.671, 6.015], [-10.024, -9.924, 6.015], [-4.01, -5.671, 6.015], [-6.015, -9.924, 6.015], [-4.01, -1.422, 7.935], [-8.044, -6.989, 7.99], [-4.102, -7.086, 8.096], [-2.054, -2.885, 8.099], [-6.119, -8.527, 8.073], [-5.859, -3.024, 8.091], [-10.023, -8.439, 7.96], [-7.868, -1.551, 8.347], [-9.688, -9.889, 9.883], [-4.853, -4.918, 9.386], [-3.002, -0.741, 10.059], [-8.595, -5.983, 10.156], [-2.583, -4.398, 10.327], [-6.958, -9.611, 10.263], [-7.151, -0.531, 10.622], [-1.082, -2.373, 10.814], [-8.586, -8.148, 11.47], [-3.142, -7.132, 10.788], [-3.999, -9.565, 11.171], [-7.432, -4.068, 11.312], [-5.4, -6.297, 11.378], [-4.796, -1.815, 11.508], [-5.892, -8.547, 12.548], [-9.628, -10.774, 12.653], [-5.482, -3.996, 12.796], [-7.043, -1.797, 12.816], [-7.239, -6.22, 12.869], [-7.032, -10.878, 12.915], [-2.912, -3.911, 12.904], [-10.84, -8.459, 12.981], [-9.752, -6.188, 13.138], [-1.659, -1.73, 13.149], [-4.324, -10.835, 13.518], [-8.354, -8.494, 13.939], [-8.385, -3.986, 13.706], [-4.28, -6.304, 13.698], [-4.267, -1.705, 13.922], [-6.313, -9.657, 15.102], [-6.32, -7.4, 15.13], [-10.377, -9.69, 15.147], [-6.338, -5.13, 15.143], [-6.35, -0.58, 15.117], [-4.367, -8.547, 15.1], [-8.373, -10.788, 15.185], [-6.332, -2.884, 15.178], [-4.355, -4.011, 15.217], [-8.306, -1.72, 15.224], [-8.358, -6.228, 15.29], [-2.283, -0.57, 15.254], [-2.344, -5.106, 15.284], [-10.361, -7.38, 15.306], [-2.295, -2.849, 15.295], [-4.349, -6.274, 16.749], [-8.328, -3.987, 16.78], [-4.33, -1.716, 16.794], [-4.325, -10.791, 16.701], [-8.335, -8.536, 16.794], [-11.026, -8.536, 17.247], [-7.006, -6.26, 17.25], [-3.002, -3.99, 17.289], [-6.998, -1.721, 17.25], [-7.0, -10.793, 17.242], [-9.69, -6.257, 17.808], [-5.676, -3.995, 17.776], [-1.651, -1.714, 17.797], [-9.692, -10.799, 17.751], [-5.672, -8.534, 17.734], [-3.689, -5.145, 19.328], [-7.686, -2.872, 19.334], [-3.682, -0.608, 19.329], [-3.681, -9.679, 19.294], [-7.691, -7.417, 19.318], [-5.662, -6.261, 19.312], [-9.656, -3.986, 19.342], [-5.655, -1.723, 19.322], [-5.651, -10.794, 19.308], [-9.66, -8.53, 19.321], [-3.687, -7.376, 19.318], [-7.688, -5.106, 19.336], [-3.678, -2.839, 19.338], [-7.689, -0.57, 19.312], [-7.688, -9.651, 19.308], [-9.688, -6.256, 20.878], [-5.675, -3.99, 20.889], [-1.662, -1.722, 20.889], [-9.688, -10.802, 20.864], [-5.673, -8.531, 20.857], [-11.021, -8.53, 21.364], [-7.01, -6.26, 21.376], [-2.997, -3.99, 21.391], [-7.005, -1.725, 21.385], [-7.01, -10.8, 21.371], [-4.337, -6.253, 21.882], [-8.337, -3.984, 21.902], [-4.328, -1.726, 21.896], [-4.334, -10.801, 21.873], [-8.346, -8.53, 21.866], [-2.322, -5.125, 23.444], [-6.324, -2.865, 23.464], [-2.319, -0.611, 23.45], [-10.347, -9.69, 23.408], [-6.332, -7.407, 23.41], [-10.347, -7.362, 23.414], [-6.33, -5.097, 23.452], [-2.316, -2.843, 23.466], [-6.333, -0.585, 23.439], [-6.333, -9.651, 23.411], [-8.376, -6.246, 23.426], [-4.356, -3.983, 23.457], [-8.364, -1.724, 23.459], [-8.376, -10.803, 23.424], [-4.363, -8.526, 23.42], [-4.339, -6.24, 24.991], [-8.329, -3.979, 25.023], [-4.32, -1.724, 25.015], [-4.341, -10.813, 24.989], [-8.357, -8.528, 24.924], [-11.044, -8.524, 25.445], [-7.01, -6.238, 25.474], [-2.991, -3.981, 25.543], [-7.004, -1.724, 25.544], [-7.014, -10.813, 25.484], [-9.697, -6.235, 25.982], [-5.656, -3.96, 26.052], [-1.652, -1.741, 26.058], [-9.707, -10.808, 25.979], [-5.693, -8.53, 25.944]]}, "structure_relaxed_in_r2scan": {"lattice_angstrom": [[-8.019, 0.0, 0.0], [-4.01, -11.341, 0.0], [-2.458, -4.719, 43.937]], "species": ["Cr", "Cr", "Cr", "Cr", "Cr", "Cr", "Cr", "Cr", "Cr", "Cr", "Cr", "Cr", "Cr", "Cr", "Cr", "Ti", "Ti", "Ti", "Ti", "Ti", "Cr", "Cr", "Ga", "Cr", "Cr", "Cr", "Ti", "Ti", "Ti", "Ti", "Ga", "As", "Ti", "As", "Ga", "As", "Ga", "As", "Ti", "As", "As", "As", "Ga", "Ga", "As", "Ga", "Ga", "Ga", "Ga", "Ga", "Ga", "As", "As", "As", "As", "Ga", "As", "Ga", "As", "Ga", "As", "Ga", "As", "Ga", "As", "Ga", "As", "Ga", "As", "Ga", "As", "Ga", "As", "Ga", "As", "Ga", "As", "Ga", "As", "Ga", "As", "Ga", "As", "Ga", "As", "Ga", "As", "Ga", "As", "Ga", "As", "Ga", "As", "Ga", "As", "Ga", "As", "Ga", "As", "Ga", "As", "Ga", "As", "Ga", "As", "Ga", "As", "Ga", "As", "Ga", "As", "As", "As", "As", "Ga", "Ga", "Ga", "Ga", "As", "Ga", "Ga", "Ga", "Ga", "As", "As", "Ga", "Ti", "Ga", "Ti", "As", "As", "As", "As", "Ti", "Ti", "Ti", "Cr", "Cr", "Cr", "Cr", "Cr", "As", "As", "Ti", "Ti", "Ti", "Ti", "Ti", "Cr", "Cr", "Cr", "Cr", "Cr", "Cr", "Cr", "Cr", "Cr", "Cr", "Cr", "Cr", "Cr", "Cr", "Cr", "Ti", "Ti", "Ti", "Ti", "Ti", "Cr", "Cr", "Cr", "Cr", "Cr", "Ti", "Ti", "Ti", "Ti", "Ti", "Cr", "Cr", "Cr", "Cr", "Cr", "Cr", "Cr", "Cr", "Cr", "Cr", "Cr", "Cr", "Cr", "Cr", "Cr", "Ti", "Ti", "Ti", "Ti", "Ti", "Cr", "Cr", "Cr", "Cr", "Cr", "Ti", "Ti", "Ti", "Ti", "Ti", "Cr", "Cr", "Cr", "Cr", "Cr", "Cr", "Cr", "Cr", "Cr", "Cr", "Cr", "Cr", "Cr", "Cr", "Cr", "Ti", "Ti", "Ti", "Ti", "Ti", "Cr", "Cr", "Cr", "Cr", "Cr", "Ti", "Ti", "Ti", "Ti", "Ti"], "cartesian_positions_angstrom": [[-7.273, -3.811, -16.43], [-5.277, -2.695, -16.434], [-5.284, -4.916, -16.388], [-9.288, -4.989, -16.362], [-1.259, -2.638, -16.354], [-3.173, -1.502, -16.345], [-3.215, -6.101, -16.31], [-5.221, -0.403, -16.323], [-5.218, -7.194, -16.287], [-1.195, -0.394, -16.288], [-9.231, -7.223, -16.27], [-7.193, -8.312, -16.27], [-11.21, -10.644, -16.265], [-5.209, -9.43, -16.257], [-9.223, -9.518, -16.233], [-3.336, -3.803, -14.976], [-7.274, -6.012, -14.823], [-7.234, -1.61, -14.821], [-3.172, -8.378, -14.776], [-7.169, -10.568, -14.768], [-8.784, -3.807, -14.293], [-4.516, -1.663, -14.268], [-5.99, -3.808, -14.141], [-4.583, -5.934, -14.129], [-4.44, -10.608, -14.081], [-8.522, -8.417, -14.058], [-5.829, -8.105, -13.878], [-1.857, -1.478, -13.834], [-9.933, -6.129, -13.848], [-9.868, -10.84, -13.825], [-2.737, -3.781, -12.518], [-7.741, -6.822, -12.351], [-7.955, -3.914, -12.244], [-3.856, -0.47, -12.282], [-6.074, -10.098, -12.263], [-7.741, -0.978, -12.23], [-10.158, -8.688, -12.164], [-3.96, -7.071, -12.136], [-5.518, -2.328, -12.063], [-1.967, -4.255, -10.153], [-5.971, -4.148, -10.187], [-10.042, -9.803, -9.955], [-4.02, -5.697, -10.083], [-7.93, -5.752, -10.076], [-6.004, -10.018, -9.848], [-7.954, 0.007, -9.938], [-4.082, 0.071, -9.824], [-2.005, -2.857, -8.071], [-6.046, -2.921, -8.047], [-10.04, -8.45, -7.97], [-5.978, -8.449, -7.984], [-8.005, -7.075, -8.028], [-4.0, -7.036, -8.015], [-8.004, -1.466, -8.002], [-4.054, -1.5, -7.981], [-8.019, -5.671, -6.015], [-10.024, -9.924, -6.015], [-4.01, -5.671, -6.015], [-6.015, -9.924, -6.015], [-4.01, 0.0, -6.015], [-6.015, -4.253, -6.015], [0.0, 0.0, -6.015], [-2.005, -4.253, -6.015], [-6.015, -2.835, -4.01], [-8.019, -7.088, -4.01], [-2.005, -2.835, -4.01], [-4.01, -7.088, -4.01], [-6.015, -8.506, -4.01], [-4.01, -1.418, -4.01], [-10.024, -8.506, -4.01], [-8.019, -1.418, -4.01], [-4.01, 0.0, -2.005], [-6.015, -4.253, -2.005], [0.0, 0.0, -2.005], [-2.005, -4.253, -2.005], [-4.01, -5.671, -2.005], [-6.015, -9.924, -2.005], [-8.019, -5.671, -2.005], [-10.024, -9.924, -2.005], [-6.015, -8.506, 0.0], [-4.01, -1.418, 0.0], [-10.024, -8.506, 0.0], [-8.019, -1.418, 0.0], [-2.005, -2.835, 0.0], [-4.01, -7.088, 0.0], [-6.015, -2.835, 0.0], [-8.019, -7.088, 0.0], [-4.01, -5.671, 2.005], [-6.015, -9.924, 2.005], [-8.019, -5.671, 2.005], [-10.024, -9.924, 2.005], [0.0, 0.0, 2.005], [-2.005, -4.253, 2.005], [-4.01, 0.0, 2.005], [-6.015, -4.253, 2.005], [-2.005, -2.835, 4.01], [-4.01, -7.088, 4.01], [-6.015, -2.835, 4.01], [-8.019, -7.088, 4.01], [-10.024, -8.506, 4.01], [-8.019, -1.418, 4.01], [-6.015, -8.506, 4.01], [-4.01, -1.418, 4.01], [0.0, 0.0, 6.015], [-2.005, -4.253, 6.015], [-4.01, 0.0, 6.015], [-6.015, -4.253, 6.015], [-8.019, -5.671, 6.015], [-10.024, -9.924, 6.015], [-4.01, -5.671, 6.015], [-6.015, -9.924, 6.015], [-4.0, -1.428, 7.935], [-8.025, -6.999, 7.979], [-4.084, -7.078, 8.081], [-2.024, -2.878, 8.079], [-6.09, -8.517, 8.057], [-5.862, -3.026, 8.104], [-10.022, -8.439, 7.964], [-7.851, -1.52, 8.31], [-9.609, -9.929, 9.823], [-4.815, -4.905, 9.406], [-3.031, -0.726, 10.084], [-8.567, -6.014, 10.172], [-2.53, -4.366, 10.279], [-6.899, -9.614, 10.231], [-7.079, -0.491, 10.602], [-1.024, -2.292, 10.774], [-8.575, -8.2, 11.448], [-3.107, -7.051, 10.881], [-3.982, -9.506, 11.16], [-7.442, -4.047, 11.296], [-5.395, -6.264, 11.391], [-4.799, -1.788, 11.52], [-5.902, -8.564, 12.584], [-9.636, -10.747, 12.74], [-5.518, -3.968, 12.853], [-7.058, -1.782, 12.823], [-7.28, -6.194, 12.836], [-7.047, -10.869, 12.883], [-2.938, -3.951, 12.847], [-10.867, -8.446, 13.013], [-9.758, -6.207, 13.126], [-1.72, -1.737, 13.085], [-4.342, -10.832, 13.514], [-8.361, -8.501, 13.925], [-8.411, -3.976, 13.699], [-4.286, -6.313, 13.711], [-4.288, -1.688, 13.935], [-6.337, -9.663, 15.098], [-6.317, -7.411, 15.136], [-10.392, -9.676, 15.162], [-6.342, -5.129, 15.132], [-6.348, -0.566, 15.139], [-4.384, -8.562, 15.109], [-8.393, -10.773, 15.207], [-6.341, -2.871, 15.184], [-4.385, -4.008, 15.2], [-8.296, -1.716, 15.17], [-8.332, -6.215, 15.254], [-2.303, -0.566, 15.223], [-2.362, -5.089, 15.243], [-10.349, -7.372, 15.294], [-2.323, -2.85, 15.272], [-4.342, -6.273, 16.752], [-8.352, -3.98, 16.76], [-4.327, -1.708, 16.795], [-4.346, -10.797, 16.711], [-8.347, -8.515, 16.79], [-11.037, -8.535, 17.258], [-7.009, -6.253, 17.249], [-3.014, -3.984, 17.291], [-7.006, -1.717, 17.248], [-7.013, -10.785, 17.249], [-9.697, -6.249, 17.801], [-5.691, -3.991, 17.771], [-1.66, -1.712, 17.781], [-9.702, -10.788, 17.762], [-5.689, -8.537, 17.74], [-3.7, -5.143, 19.341], [-7.699, -2.875, 19.334], [-3.69, -0.607, 19.336], [-3.698, -9.684, 19.314], [-7.697, -7.413, 19.33], [-5.66, -6.261, 19.318], [-9.666, -3.985, 19.343], [-5.656, -1.718, 19.331], [-5.655, -10.795, 19.318], [-9.669, -8.528, 19.331], [-3.701, -7.368, 19.326], [-7.694, -5.095, 19.333], [-3.695, -2.828, 19.345], [-7.7, -0.564, 19.322], [-7.7, -9.638, 19.322], [-9.694, -6.252, 20.891], [-5.686, -3.985, 20.899], [-1.672, -1.722, 20.899], [-9.696, -10.798, 20.884], [-5.686, -8.529, 20.876], [-11.025, -8.526, 21.382], [-7.017, -6.256, 21.393], [-3.004, -3.986, 21.409], [-7.014, -1.723, 21.401], [-7.014, -10.799, 21.393], [-4.337, -6.253, 21.901], [-8.342, -3.983, 21.917], [-4.331, -1.722, 21.916], [-4.335, -10.802, 21.896], [-8.347, -8.526, 21.894], [-2.316, -5.137, 23.478], [-6.322, -2.87, 23.491], [-2.312, -0.622, 23.473], [-10.349, -9.697, 23.448], [-6.332, -7.409, 23.451], [-10.347, -7.364, 23.441], [-6.324, -5.088, 23.468], [-2.312, -2.835, 23.495], [-6.327, -0.574, 23.476], [-6.33, -9.646, 23.452], [-8.372, -6.244, 23.459], [-4.357, -3.98, 23.484], [-8.362, -1.728, 23.485], [-8.372, -10.802, 23.464], [-4.373, -8.529, 23.451], [-4.337, -6.242, 25.028], [-8.335, -3.981, 25.062], [-4.321, -1.717, 25.058], [-4.342, -10.814, 25.033], [-8.359, -8.529, 24.981], [-11.046, -8.529, 25.488], [-7.014, -6.234, 25.521], [-2.995, -3.98, 25.582], [-7.004, -1.724, 25.591], [-7.013, -10.813, 25.534], [-9.703, -6.256, 26.021], [-5.661, -3.955, 26.086], [-1.652, -1.743, 26.094], [-9.702, -10.8, 26.034], [-5.709, -8.529, 25.996]]}}], "notes_on_the_results": {"notes": ["in its cell the two crystals have mixed, so the interface isn't abrupt: the barrier there is that of the mixed layer found, and not of the contact's own crystal and face, and the interface energy includes the heat of that reaction, as far as this thin cell and short search let it go", "the search could add or remove atoms at the chemical potentials given, as if from a reservoir, and the interface energy includes what that gained; had the two crystals been their only source, with pure elements left over, the same cells would give 0.72 J/m², or less if those elements reacted in turn", "the calculated gap is 0.2 to 0.4 eV narrower than the measured one"]}, "run_times": ["structure search with the learned potential PET-MAD (238 atoms): 1,930 s on 16 vCPUs (AMD EPYC).", "r²SCAN relaxation in our DFT code (238 atoms): 333 s on 60 vCPUs (AMD EPYC).", "r²SCAN single point in our DFT code (238 atoms): 553 s on 60 vCPUs (AMD EPYC)."]}